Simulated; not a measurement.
{"formula": "C20H22N2O", "space_group": "P1", "property": "Bader charges", "method": {"name": "r²SCAN+rVV10, with Bader's analysis of the density", "program": "our DFT code", "known_error": "In our tests on over 100 crystals, our DFT code's and VASP's mean charges of an element differed by 0.01 e in the median, and by about 0.3 e at most, in perchlorates, where our DFT code's match a calculation with all the electrons."}, "notes": ["Sites are numbered by element in the order of the structure's list, and are given only where an element's atoms differ by 0.05 e or more.", "A Bader charge is not an oxidation state: in a salt it's usually smaller, and in an alloy it also counts how the atoms share the space.", "Our own script averages the atoms' charges, and gives any maximum of the density on a bond between two like atoms of a non-metal or metalloid to those atoms.", "The remaining notes are on the crystal's structure and ground state.", "In a crystal of molecules, the gap in r²SCAN+rVV10 was typically 35 to 45% narrower than by G₀W₀ in our tests."], "values": {"mean_charges_e": {"C": 0.12, "H": 0.06, "O": -1.28, "N": -1.29}, "charges_of_unlike_sites_e": {"C1": 1.39, "C2": -0.06, "C3": -0.04, "C4": -0.04, "C5": -0.06, "C6": -0.05, "C7": -0.04, "C8": -0.06, "C9": -0.04, "C10": 0.01, "C11": -0.02, "C12": 0.38, "C13": -0.04, "C14": 0.5, "C15": 0.4, "C16": -0.06, "C17": -0.03, "C18": -0.04, "C19": 0.39, "C20": -0.05, "H1": 0.05, "H2": 0.04, "H3": 0.04, "H4": 0.04, "H5": 0.04, "H6": 0.05, "H7": 0.02, "H8": 0.04, "H9": 0.08, "H10": 0.51, "H11": 0.02, "H12": 0.04, "H13": 0.06, "H14": 0.03, "H15": 0.06, "H16": 0.03, "H17": 0.04, "H18": 0.01, "H19": 0.04, "H20": 0.06, "H21": 0.07, "H22": 0.06, "N1": -1.32, "N2": -1.26}, "mean_basin_volumes_Å3": {"C": 10.3, "H": 6.6, "O": 17.7, "N": 12.0}}, "structure": {"cell": {"a": 5.823, "b": 6.422, "c": 11.841, "alpha": 80.54, "beta": 80.07, "gamma": 69.21}, "sites": [["C", "1a", 0, 0, 0], ["C", "1a", 0.0271, 0.4253, 0.3346], ["C", "1a", 0.0981, 0.2697, 0.4297], ["C", "1a", 0.1302, 0.7636, 0.7685], ["C", "1a", 0.1901, 0.5872, 0.7017], ["C", "1a", 0.2745, 0.9019, 0.7467], ["C", "1a", 0.3936, 0.5465, 0.6172], ["C", "1a", 0.4777, 0.862, 0.6616], ["C", "1a", 0.5395, 0.683, 0.5972], ["C", "1a", 0.541, 0.3498, 0.9655], ["C", "1a", 0.5976, 0.8314, 0.2183], ["C", "1a", 0.6831, 0.1975, 0.8733], ["C", "1a", 0.707, 0.2795, 0.3218], ["C", "1a", 0.7106, 0.3707, 0.042], ["C", "1a", 0.7567, 0.605, 0.1772], ["C", "1a", 0.78, 0.1221, 0.4159], ["C", "1a", 0.8306, 0.4315, 0.2798], ["C", "1a", 0.9359, 0.2053, 0.0504], ["C", "1a", 0.9223, 0.7891, 0.8671], ["C", "1a", 0.9755, 0.1163, 0.4706], ["H", "1a", 0.0569, 0.2046, 0.1103], ["H", "1a", 0.0771, 0.4797, 0.7169], ["H", "1a", 0.1256, 0.5427, 0.3019], ["H", "1a", 0.2515, 0.2659, 0.4712], ["H", "1a", 0.2302, 0.0394, 0.7981], ["H", "1a", 0.4413, 0.4075, 0.5667], ["H", "1a", 0.43, 0.8193, 0.273], ["H", "1a", 0.4035, 0.2835, 0.0192], ["H", "1a", 0.4374, 0.5153, 0.926], ["H", "1a", 0.457, 0.6668, 0.0825], ["H", "1a", 0.5444, 0.9569, 0.1447], ["H", "1a", 0.5894, 0.9703, 0.6466], ["H", "1a", 0.5563, 0.2812, 0.2788], ["H", "1a", 0.5547, 0.156, 0.8313], ["H", "1a", 0.6996, 0.6481, 0.532], ["H", "1a", 0.7026, 0.886, 0.2678], ["H", "1a", 0.6839, 0.0027, 0.4459], ["H", "1a", 0.7835, 0.2848, 0.8063], ["H", "1a", 0.7569, 0.7838, 0.8374], ["H", "1a", 0.9277, 0.6221, 0.1272], ["H", "1a", 0.98, 0.6443, 0.9316], ["H", "1a", 1.034, -0.0073, 0.5435], ["O", "1a", 0.179, 0.8305, 0.0258], ["N", "1a", 0.6204, 0.5482, 0.1021], ["N", "1a", 0.8533, 0.9898, 0.9234]], "relaxed_in": "r²SCAN+rVV10", "starting_structure": "a measured one from the Crystallography Open Database"}, "ground_state": {"method": "r²SCAN+rVV10", "program": "our DFT code", "energy_above_hull_meV_per_atom": 141, "magnetic_order": "none"}, "notes_on_the_results": {"notes": ["The basins leave out 3% of the cell, where the density is under 0.001 electrons per bohr³.", "The remaining notes are on the crystal's structure and ground state.", "Its volume ends 7% smaller than in the measured structure from which it began. The calculation leaves out thermal and zero-point expansion."]}, "run_times": {"this_property": ["Our DFT code, r²SCAN+rVV10 single point with Bader charges (45 atoms, 112 k-points): 34 s on 16 vCPUs (AMD EPYC)."]}}